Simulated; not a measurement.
{"formula": "InAl3P4", "space_group": "P-43m", "property": "pair of antisites", "of": {"defect": "Al and In on each other's sites", "charge": 0}, "method": {"name": "r²SCAN supercell, relaxed in a fixed cell", "program": "our DFT code", "known_error": "It wasn't checked against measurement; in seven tests a larger cell changed it by up to 0.34 eV, and may change it by more where the two atoms aren't neighbours or leave their sites."}, "notes": ["Two nearby atoms of unlike elements, from among Al and In, were exchanged in a supercell of 64 atoms that repeats every 11.2 Å, and all atoms were relaxed in the fixed cell.", "Only the neutral defect was calculated, though in a crystal with a gap a charged one may cost less.", "The remaining notes are on the crystal's structure and ground state.", "The gap in r²SCAN is typically 20 to 30% too narrow, by our tests."], "structure": {"cell": {"a": 5.58}, "sites": [["In", "1a", 0, 0, 0], ["Al", "3c", 0, 0.5, 0.5], ["P", "4e", 0.261, 0.261, 0.261]], "relaxed_in": "r²SCAN", "starting_structure": "an ordered model of a disordered alloy, made by putting other elements into a structure from the Materials Project or the Crystallography Open Database and relaxing it with the learned potential PET-OMat"}, "values": {"energy_to_exchange_two_nearby_atoms_eV": -0.06}, "ground_state": {"method": "r²SCAN", "program": "our DFT code", "energy_above_hull_meV_per_atom": 12, "magnetic_order": "none"}, "repeats": [{"of": "a swap", "report": ["Swap, by VASP in r²SCAN, with the atoms where our DFT code left them: −0.06 eV.", "It ran on the relaxation's k-points, where it gave −0.06 eV, and takes the first calculation's correction for finer ones. Its own bands weren't checked for crowding by electrons or holes.", "The repeat keeps the first calculation's atoms and supercell, so it doesn't show whether a lower form was missed, or test the supercell's size."]}], "notes_on_the_results": {"notes": ["The pair is Al–In (3.95 Å), whose exchange takes −0.06 eV. Since that is below zero, the crystal is lower with some atoms exchanged than in this order.", "The mean distance to the atoms that were nearest to each site goes from 2.38 to 2.53 Å with In on Al's site (4 P) and from 2.52 to 2.38 Å with Al on In's site (4 P).", "The crystal's gap in r²SCAN is 2.05 eV, and the swap leaves no level deep in it, and no free electrons or holes.", "A learned potential (PET-OMat) gave DFT its first guess, and found no other low minimum by pushing the atoms around this pair, leaving aside any in which it goes back."]}, "run_times": {"this_property": ["The learned potential PET-OMat, relaxations of a supercell with an antisite pair (64 atoms, 1 defect position): 23 s on 16 vCPUs (AMD EPYC).", "Our DFT code, r²SCAN relaxation in a fixed cell, 2 runs (64 atoms, 4 k-points, 4 steps): 11 to 13 s each on 16 vCPUs (AMD EPYC).", "Our DFT code, r²SCAN single point, 3 runs (64 atoms): from 20 s (4 k-points, spin-polarised) to 28 s (3×3×3 k-mesh) on 16 vCPUs (AMD EPYC), summing to 68 s.", "Our DFT code, r²SCAN single point, 2 runs (8 atoms): 5 s (32 k-points) and 6 s (6×6×6 k-mesh) on 4 vCPUs (AMD EPYC).", "Together these used 31 vCPU-minutes.", "Its runs, timed or not, include those on the perfect crystal."]}}